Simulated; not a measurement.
{"formula": "Ba2MnNpS6", "space_group": "C2/m", "property": "effective masses", "method": {"name": "r²SCAN without spin–orbit coupling or phonons, as the bare bands' conductivity masses, averaged over each edge's carriers at 300 K", "program": "The DFT code and BoltzTraP2 26.3.1", "known_error": "We have no test on magnets or on f bands, whose masses depend strongly on the functional."}, "notes": ["A carrier's mass is the harmonic mean over directions.", "The distance to the next band is the least at one k-point, among the states within 0.1 eV of the edge.", "A density-of-states mass is that of one band with both spins which would hold as many carriers.", "The moments are held in their order, which a real crystal may have lost at 300 K. Another order, even of nearly the same energy, can halve or double a heavy mass.", "In reality an actinide's 5f bands are much changed by spin–orbit coupling and by correlation, which are left out, so the figures for any edge that is made of them are only a rough guide.", "Coordinates of k are in the reciprocal axes of the conventional cell.", "The remaining notes are on the crystal's structure and ground state.", "A partly filled 5f shell has several states in r²SCAN, and a calculation can end in one that is up to 0.1 eV per atom above the lowest, with another gap and another ranking of the magnetic orders.", "The ground state's moments on neptunium are the spins alone, without the orbital moments that spin–orbit coupling brings. The real moments on neptunium, and their order, may be quite different, or they may vanish.", "r²SCAN puts the filled 5f levels of neptunium too high and the empty ones too low, so the real gap may be much wider than r²SCAN's.", "The ground state's two gaps alone don't show whether spin–orbit coupling has inverted the bands.", "r²SCAN can choose the wrong magnetic order, or give one to a crystal that really has none."], "caution": "Some of these results are doubtful; see the notes after them.", "structure": {"cell": {"a": 12.157, "b": 6.987, "c": 7.124, "beta": 125.73}, "sites": [["Ba", "4i", 0.2524, 0, 0.7556], ["Mn", "2a", 0, 0, 0], ["Np", "2d", 0, 0.5, 0.5], ["S", "4i", 0.2448, 0, 0.3021], ["S", "8j", 0.0301, 0.2453, 0.7838]], "relaxed_in": "r²SCAN", "starting_structure": "a calculated one from the Alexandria database"}, "values": {"electron_mass_mₑ": 0.91, "electron_masses_by_direction_mₑ": {"along b": 0.8, "at 8° from the normal to the bc plane": 0.83, "at 8° from c": 1.2}, "electron_density_of_states_mass_mₑ": 1.4, "effective_density_of_conduction_states_at_300_K_per_cm3": 4.1e+19, "conduction_bottom_at": "zone-boundary point k = (0.5, 0.5, 0)", "distance_to_the_next_conduction_band_of_its_spin_eV": 0.73, "distance_to_the_conduction_bottom_of_the_other_spin_eV": 1.12, "hole_mass_mₑ": 0.48, "hole_masses_by_direction_mₑ": {"at 3° from c": 0.37, "along b": 0.42, "at 3° from the normal to the bc plane": 0.88}, "hole_density_of_states_mass_mₑ": 0.71, "effective_density_of_valence_states_at_300_K_per_cm3": 1.5e+19, "valence_top_at": "zone-boundary point k = (0.5, 0.5, −0.5)", "distance_to_the_next_valence_band_of_its_spin_eV": 0.07, "distance_to_the_valence_top_of_the_other_spin_eV": 0.24}, "ground_state": {"method": "r²SCAN", "program": "dft", "energy_above_hull_meV_per_atom": 41, "magnetic_order": "ferromagnetic"}, "notes_on_the_results": {"notes": ["HSE06 puts the valence top at Γ, so the holes' masses may differ from these.", "The gap of these bands, 0.13 eV, is well under HSE06's, 0.31, so their edges may be other states than the real ones, or have other shapes.", "The real crystal may be a metal, without these band edges."]}, "run_times": {"this_property": ["r²SCAN single point with band energies, 6 runs (10 atoms, 162 k-points, spin-polarised): from 28 s (bands at 320 k-points) to 78 s (bands at 296 k-points) on 16 vCPUs, summing to 4.3 min.", "BoltzTraP2, band interpolation and Boltzmann transport (10 atoms, 7 bands, 683 irreducible k-points): 27 s on 4 vCPUs (AMD EPYC).", "Together these used 70 vCPU-minutes."]}}